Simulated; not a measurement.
{"formula": "TiAg3Zn12", "space_group": "P4/mmm", "property": "Bader charges", "method": {"name": "r²SCAN, with Bader's analysis of the density", "program": "our DFT code", "known_error": "In our tests on over 100 crystals, our DFT code's and VASP's mean charges of an element differed by 0.01 e in the median, and by about 0.3 e at most, in perchlorates, where our DFT code's match a calculation with all the electrons."}, "notes": ["Sites are numbered by element in the order of the structure's list, and are given only where an element's atoms differ by 0.05 e or more.", "A Bader charge is not an oxidation state: in a salt it's usually smaller, and in an alloy it also counts how the atoms share the space.", "Our own script averages the atoms' charges, and gives any maximum of the density on a bond between two like atoms of a non-metal or metalloid to those atoms.", "Electrons between the atoms, as in an electride, count as an atom's unless the density has a maximum there."], "values": {"mean_charges_e": {"Ti": 1.19, "Ag": -0.37, "Zn": -0.01}, "charges_of_unlike_sites_e": {"Zn1": -0.24, "Zn2": 0.07, "Zn3": 0.08, "Zn4": -0.15, "Zn5": 0.13}, "mean_basin_volumes_Å3": {"Ti": 11.3, "Ag": 17.8, "Zn": 14.3}}, "structure": {"cell": {"a": 4.029, "c": 14.582}, "sites": [["Ti", "1a", 0, 0, 0], ["Ag", "1b", 0, 0, 0.5], ["Ag", "2g", 0, 0, 0.2464], ["Zn", "1c", 0.5, 0.5, 0], ["Zn", "1d", 0.5, 0.5, 0.5], ["Zn", "2h", 0.5, 0.5, 0.2548], ["Zn", "4i", 0, 0.5, 0.1239], ["Zn", "4i", 0, 0.5, 0.3749]], "relaxed_in": "r²SCAN", "starting_structure": "a calculated one from the Alexandria database"}, "ground_state": {"method": "r²SCAN", "program": "our DFT code", "energy_above_hull_meV_per_atom": 32, "magnetic_order": "none"}, "run_times": {"this_property": ["Our DFT code, r²SCAN single point with Bader charges (16 atoms, 1,024 k-points): 26 s on 16 vCPUs (AMD EPYC)."]}}